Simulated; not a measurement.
{"formula": "Ni3Sb4O6F6", "space_group": "I-43m", "property": "electric field gradients and quadrupole couplings", "method": {"name": "r²SCAN+U (U = 2.4 eV on Ni)", "program": "our DFT code", "known_error": "In our tests on 74 crystals, none a known magnet or with a U, 83 quadrupole couplings lay typically 10% from the measured ones, but small ones can be far off, and in four salts with nearly degenerate d orbitals Fe's Mössbauer splittings were mostly 1.6 to 3 times too large."}, "notes": ["The gradients are for atoms at rest. Vzz is the tensor's principal value of largest size. A coupling is the size of eQVzz/h, for the isotope's tabulated quadrupole moment Q (Stone, IAEA, INDC(NDS)-0833, 2021).", "Spin–orbit coupling is left out, which can move the gradients at and beside Sb. In our tests it moved some heavy elements' by next to nothing, and Bi's in Bi₂Se₃ by over half.", "The gradient at Ni is less sure than the known error says. In our repeats of gradients over 0.3 × 10²¹ V/m² that passed our other checks, our DFT code's and VASP's sizes differed by over a quarter at 17 of 48 sites of Ni and 12 of 44 of Ir, against 4% of all others.", "The gradients are those of the magnetic state, whose order, uneven filling of the orbitals or slight distortion can give a site a gradient or an asymmetry that the structure's symmetry forbids. Where it makes a site's atoms differ, the largest is given. An NQR line leaves out the hyperfine field of that order, which would split it.", "The remaining notes are on the crystal's structure and ground state.", "In our tests on oxides of divalent Mn or Ni, the gap in r²SCAN with a U was mostly too narrow, by up to 1.8 eV.", "r²SCAN+U can choose the wrong magnetic order, or give one to a crystal that really has none."], "caution": "Some of these results are doubtful; see the notes after them.", "values": {"sites": {"Ni": {"Vzz_1e21_V_per_m2": -3.7, "asymmetry": 0.0, "isotope": "61Ni", "quadrupole_coupling_size_MHz": 14.5, "highest_NQR_line_MHz": 7.24}, "Sb": {"Vzz_1e21_V_per_m2": -38.8, "asymmetry": 0.0, "Vzz_axis": "along ⟨111⟩", "isotope": "121Sb", "quadrupole_coupling_size_MHz": 510, "highest_NQR_line_MHz": 153}, "O": {"Vzz_1e21_V_per_m2": 9.52, "asymmetry": 0.83, "isotope": "17O", "quadrupole_coupling_size_MHz": 5.9, "highest_NQR_line_MHz": 1.6}, "F": {"Vzz_1e21_V_per_m2": 9.59, "asymmetry": 0.0}}}, "structure": {"cell": {"a": 8.103}, "sites": [["Ni", "6b", 0, 0.5, 0.5], ["Sb", "8c", 0.1622, 0.1622, 0.1622], ["O", "12e", 0.251, 0, 0], ["F", "12d", 0.25, 0.5, 0]], "relaxed_in": "r²SCAN+U (U = 2.4 eV on Ni)", "starting_structure": "a measured one from the Crystallography Open Database"}, "ground_state": {"method": "r²SCAN+U", "program": "our DFT code", "energy_above_hull_meV_per_atom": 0, "magnetic_order": "antiferromagnetic"}, "notes_on_the_results": {"notes": ["By Löwdin's projections, Sb's p orbital along the axis of Vzz holds 0.83 electrons, and the two across it 0.48 each on average. These counts move charge from anions to cations, so they compare only between sites with like neighbours, and to about 0.03 electron. They can explain a change of tens of percent in a gradient, but no smaller one.", "Where the asymmetry is near 1, Vzz's sign and axis say little."]}, "run_times": {"this_property": ["Our DFT code, r²SCAN+U single point with electric field gradients (38 atoms, 5×5×5 k-mesh, spin-polarised): 16 s on 16 vCPUs (AMD EPYC).", "Our DFT code, r²SCAN+U single point (38 atoms, 5×5×5 k-mesh, spin-polarised): 20 s on 16 vCPUs (AMD EPYC).", "Together these used 9.6 vCPU-minutes."]}}